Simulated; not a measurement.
{"formula": "PdPtIn", "space_group": "P2_1/m", "property": "electric field gradients and quadrupole couplings", "method": {"name": "r²SCAN", "program": "our DFT code", "known_error": "These runs use's own PAW data, which differ from the ground state's."}, "notes": ["The gradients are for atoms at rest. Vzz is the tensor's principal value of largest size. A coupling is the size of eQVzz/h, for the isotope's tabulated quadrupole moment Q (Stone, IAEA, INDC(NDS)-0833, 2021).", "Spin–orbit coupling is left out, which can move the gradients at and beside Pt and In. In our tests it moved some heavy elements' by next to nothing, and Bi's in Bi₂Se₃ by over half.", "We haven't compared a gradient at Pt with measurement, so the known error doesn't cover it."], "caution": "Some of these results are doubtful; see the notes after them.", "structure": {"cell": {"a": 4.916, "b": 4.703, "c": 4.921, "beta": 118.63}, "sites": [["Pd", "2e", 0.1617, 0.25, 0.0087], ["Pt", "2e", 0.8299, 0.25, 0.3551], ["In", "2e", 0.5058, 0.25, 0.7061]], "relaxed_in": "r²SCAN", "starting_structure": "a calculated one from the Alexandria database"}, "values": {"sites": {"Pd": {"Vzz_1e21_V_per_m2": -1.41, "asymmetry": 0.39, "isotope": "105Pd", "quadrupole_coupling_size_MHz": 22.5, "highest_NQR_line_MHz": 6.56}, "Pt": {"Vzz_1e21_V_per_m2": 3.76, "asymmetry": 0.17, "Vzz_axis": "along its bonds to In and Pd"}, "In": {"Vzz_1e21_V_per_m2": -4.0, "asymmetry": 0.34, "isotope": "115In", "quadrupole_coupling_size_MHz": 74.7, "highest_NQR_line_MHz": 12.3}}}, "ground_state": {"method": "r²SCAN", "program": "our DFT code", "energy_above_hull_meV_per_atom": 88, "magnetic_order": "none"}, "notes_on_the_results": {"notes": ["At Pt, a coarser mesh of k-points changes the gradient by 7%.", "By Löwdin's projections in our DFT code, Pt's d orbitals hold 9.14 electrons, and dxy + dx²−y² − (dxz + dyz)/2 − dz² is −0.01, with z along the axis of Vzz. These counts move charge from anions to cations, so they compare only between sites with like neighbours, and to about 0.03 electron. A positive imbalance makes Vzz more positive, but uneven p orbitals, which aren't counted, often outweigh it.", "The gradient at Pd and Pt is what is left of large parts that cancel. In our repeats of gradients over 0.3 × 10²¹ V/m² that passed our other checks, our DFT code's and VASP's sizes differed by over a quarter at 3 of 36 sites of Pd.", "At Pd and In, a coarser mesh of k-points may change the gradient by up to a quarter, or by 0.04 × 10²¹ V/m² where it is small.", "The remaining notes are on the crystal's structure and ground state.", "Another structure of this formula, one from Alexandria in space group C2/m, lies 65 meV per atom below the crystal."]}, "run_times": {"this_property": ["Our DFT code, r²SCAN single point with electric field gradients (6 atoms, 4,080 k-points): 28 s on 16 vCPUs (Intel Xeon).", "Our DFT code, r²SCAN single point with electric field gradients on a coarser k-mesh as a check (6 atoms, 2,002 k-points): 75 s on 4 vCPUs (Intel Xeon).", "Our DFT code, r²SCAN single point (6 atoms, 900 k-points): 98 s on 4 vCPUs (Intel Xeon).", "Together these used 19 vCPU-minutes."]}}